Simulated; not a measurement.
{"series": "Hyperfine couplings: pairs of H in oxygen vacancies in amorphous In–Zn oxide (In:Zn = 2:1)", "what_changes": "the site", "about": "These values are gathered from the members' own records, and the series may have further members that aren't given here. A pair of members is compared in the methods that have both. The methods disagree on it if two put it in opposite orders, each by more than any stated margin, and it's otherwise too close to tell if one is within that margin. Signs are counted likewise. A percentage is null where the mean size is within the margin. Agreement between methods doesn't show that they're right.", "quantities": [{"quantity": "the standard deviation of the whole ESR pattern at charge +1 (with a neutral H atom or a hole on O), in mT", "methods_and_checks": ["Plane-wave PAW DFT in VASP 6.6.1, with the potentials In_d, Ga_d_GW, Zn, O and H, at 450 eV, in a periodic amorphous cell of about 72 metal atoms, made self-consistent at the one k-point (¼, ¼, ¼). Each run begins with a rough one in PBEsol, which in a charged cell gives a BRMIX warning, as it starts from neutral atoms. Every run is a single point at a structure that r²SCAN relaxed in our DFT code, in a cell that a learned potential had quenched. A defect's structure is a minimum from a search about one site. It needn't be the lowest there, nor its charge the stable one. The cell has one defect for about 100 O, and a uniform background cancels any charge. Its O are matched to the perfect film's by the least movement, which also names any vacant site, and a distance from the defect is from the nearest of that site and its H. r²SCAN and LAK are meta-GGAs, and HSE06 is a screened hybrid. A hyperfine coupling, as ESR or ENDOR sees it, is between the cell's one unpaired electron and a nucleus, with the atoms at rest, scalar relativity and no spin–orbit coupling. It has an isotropic (Fermi contact) part and a dipolar one, and its principal values include both. The core's polarisation is included for O, and left out for the metals. The nuclear g-factors are 5.586 for ¹H, −0.758 for ¹⁷O, 1.231 for ¹¹⁵In, 1.344 for ⁶⁹Ga and 0.350 for ⁶⁷Zn, from PySCF's table. An atom's spin is that within its own sphere, so the atoms' spins add up to less than one, and H's small sphere holds only about 37% of a neutral H atom's. The spread is the share of the atoms over which the spin lies, by the participation ratio of their spins' sizes. The pattern's standard deviation is that in field of all the ESR lines together, resolved splittings included, from the couplings of all the cell's In, Ga and H, taken as those isotopes, over all directions, at a g of 2 and in a much greater field. It isn't one line's width, and where one nucleus gives most of it, ESR may see separate lines. In, Ga and Zn count as bonded to O within 2.65, 2.35 and 2.5 Å, and to H within 2.45, 2.2 and 2.25, and H to O within 1.3. Such a form is almost never the stable one, and many sites have none. Of about 2,100, 99% lay over the mean of the two neighbouring charges in HSE06, and a neutral H atom by 1.7 to 3.2 eV. In eight small radicals in r²SCAN, each element's largest principal values were on average within 3% of those of PySCF with all electrons. In another, whose spin lies in a p orbital of O, r²SCAN's isotropic part there was 50% too large, and HSE06's 4%. At a Zn with spin in its d shell, the core's term that is left out can exceed the isotropic coupling. In six defects' cells in r²SCAN, four k-points moved the largest isotropic coupling by at most 3%, though in three the gap closed, so a larger cell, which wasn't tried, might not hold the electron so. LAK's and HSE06's values are at r²SCAN's structure, and would differ at their own. No second code has repeated a film. Against the largest principal values at ten nuclei, of interstitial Zn in ZnSe, H in CaF₂, muonium in MgO and the radicals ZnH, GaO and InO, HSE06's median miss was 5%, with eight within 30%, which passes our bars of 15% and three quarters. r²SCAN's was 5%, and LAK's 6%. But the only Ga and In among them, in GaO and InO, were 46 and 68% too small in HSE06, 30 and 44% in r²SCAN, and 10 and 12% in LAK. We found no measured coupling of a vacancy, or in a film."], "members": [{"member": "cell 4, site 82", "note": "Its form relaxes to another structure in HSE06, and ionises.", "HSE06": 37.5}, {"member": "cell 7, site 147", "note": "Its form relaxes to another structure in HSE06, and ionises.", "r²SCAN": 21.5, "LAK": 20.7, "HSE06": 24.1}]}, {"quantity": "¹H's isotropic coupling at an H that isn't a hydroxyl's at charge +1 (with a neutral H atom or a hole on O), in MHz", "methods_and_checks": ["Plane-wave PAW DFT in VASP 6.6.1, with the potentials In_d, Ga_d_GW, Zn, O and H, at 450 eV, in a periodic amorphous cell of about 72 metal atoms, made self-consistent at the one k-point (¼, ¼, ¼). Each run begins with a rough one in PBEsol, which in a charged cell gives a BRMIX warning, as it starts from neutral atoms. Every run is a single point at a structure that r²SCAN relaxed in our DFT code, in a cell that a learned potential had quenched. A defect's structure is a minimum from a search about one site. It needn't be the lowest there, nor its charge the stable one. The cell has one defect for about 100 O, and a uniform background cancels any charge. Its O are matched to the perfect film's by the least movement, which also names any vacant site, and a distance from the defect is from the nearest of that site and its H. r²SCAN and LAK are meta-GGAs, and HSE06 is a screened hybrid. A hyperfine coupling, as ESR or ENDOR sees it, is between the cell's one unpaired electron and a nucleus, with the atoms at rest, scalar relativity and no spin–orbit coupling. It has an isotropic (Fermi contact) part and a dipolar one, and its principal values include both. The core's polarisation is included for O, and left out for the metals. The nuclear g-factors are 5.586 for ¹H, −0.758 for ¹⁷O, 1.231 for ¹¹⁵In, 1.344 for ⁶⁹Ga and 0.350 for ⁶⁷Zn, from PySCF's table. An atom's spin is that within its own sphere, so the atoms' spins add up to less than one, and H's small sphere holds only about 37% of a neutral H atom's. The spread is the share of the atoms over which the spin lies, by the participation ratio of their spins' sizes. The pattern's standard deviation is that in field of all the ESR lines together, resolved splittings included, from the couplings of all the cell's In, Ga and H, taken as those isotopes, over all directions, at a g of 2 and in a much greater field. It isn't one line's width, and where one nucleus gives most of it, ESR may see separate lines. In, Ga and Zn count as bonded to O within 2.65, 2.35 and 2.5 Å, and to H within 2.45, 2.2 and 2.25, and H to O within 1.3. Such a form is almost never the stable one, and many sites have none. Of about 2,100, 99% lay over the mean of the two neighbouring charges in HSE06, and a neutral H atom by 1.7 to 3.2 eV. In eight small radicals in r²SCAN, each element's largest principal values were on average within 3% of those of PySCF with all electrons. In another, whose spin lies in a p orbital of O, r²SCAN's isotropic part there was 50% too large, and HSE06's 4%. At a Zn with spin in its d shell, the core's term that is left out can exceed the isotropic coupling. In six defects' cells in r²SCAN, four k-points moved the largest isotropic coupling by at most 3%, though in three the gap closed, so a larger cell, which wasn't tried, might not hold the electron so. LAK's and HSE06's values are at r²SCAN's structure, and would differ at their own. No second code has repeated a film. Against the largest principal values at ten nuclei, of interstitial Zn in ZnSe, H in CaF₂, muonium in MgO and the radicals ZnH, GaO and InO, HSE06's median miss was 5%, with eight within 30%, which passes our bars of 15% and three quarters. r²SCAN's was 5%, and LAK's 6%. But the only Ga and In among them, in GaO and InO, were 46 and 68% too small in HSE06, 30 and 44% in r²SCAN, and 10 and 12% in LAK. We found no measured coupling of a vacancy, or in a film."], "members": [{"member": "cell 4, site 82, H 167 (InZn)", "note": "Its form relaxes to another structure in HSE06, and ionises.", "HSE06": 318.0}, {"member": "cell 4, site 82, H 168 (In2)", "note": "Its form relaxes to another structure in HSE06, and ionises.", "HSE06": 292.0}, {"member": "cell 7, site 147, H 167 (In2)", "note": "Its form relaxes to another structure in HSE06, and ionises.", "r²SCAN": 56.0, "LAK": 48.0, "HSE06": 52.0}, {"member": "cell 7, site 147, H 168 (In2Zn)", "note": "Its form relaxes to another structure in HSE06, and ionises.", "r²SCAN": 794.0, "LAK": 766.0, "HSE06": 904.0}], "agreement": {"margin": 10.0, "all methods": {"on_each_member's_sign": {"agree": 2, "disagree": 0}, "on_each_pair's_order": {"agree": 1, "disagree": 0}}, "r²SCAN against HSE06": {"on_each_member's_sign": {"agree": 2, "disagree": 0}, "on_each_pair's_order": {"agree": 1, "disagree": 0}, "mean_difference": -53.0, "mean_absolute_difference_as_percent_of_the_mean_size": 11.9, "mean_absolute_difference_in_changes_between_members_as_percent_of_their_mean_size": 13.4}, "LAK against HSE06": {"on_each_member's_sign": {"agree": 2, "disagree": 0}, "on_each_pair's_order": {"agree": 1, "disagree": 0}, "mean_difference": -71.0, "mean_absolute_difference_as_percent_of_the_mean_size": 14.9, "mean_absolute_difference_in_changes_between_members_as_percent_of_their_mean_size": 15.7}}}, {"quantity": "⁶⁷Zn's isotropic coupling at the metal with the most spin at charge +1 (with a neutral H atom or a hole on O), in MHz", "methods_and_checks": ["Plane-wave PAW DFT in VASP 6.6.1, with the potentials In_d, Ga_d_GW, Zn, O and H, at 450 eV, in a periodic amorphous cell of about 72 metal atoms, made self-consistent at the one k-point (¼, ¼, ¼). Each run begins with a rough one in PBEsol, which in a charged cell gives a BRMIX warning, as it starts from neutral atoms. Every run is a single point at a structure that r²SCAN relaxed in our DFT code, in a cell that a learned potential had quenched. A defect's structure is a minimum from a search about one site. It needn't be the lowest there, nor its charge the stable one. The cell has one defect for about 100 O, and a uniform background cancels any charge. Its O are matched to the perfect film's by the least movement, which also names any vacant site, and a distance from the defect is from the nearest of that site and its H. r²SCAN and LAK are meta-GGAs, and HSE06 is a screened hybrid. A hyperfine coupling, as ESR or ENDOR sees it, is between the cell's one unpaired electron and a nucleus, with the atoms at rest, scalar relativity and no spin–orbit coupling. It has an isotropic (Fermi contact) part and a dipolar one, and its principal values include both. The core's polarisation is included for O, and left out for the metals. The nuclear g-factors are 5.586 for ¹H, −0.758 for ¹⁷O, 1.231 for ¹¹⁵In, 1.344 for ⁶⁹Ga and 0.350 for ⁶⁷Zn, from PySCF's table. An atom's spin is that within its own sphere, so the atoms' spins add up to less than one, and H's small sphere holds only about 37% of a neutral H atom's. The spread is the share of the atoms over which the spin lies, by the participation ratio of their spins' sizes. The pattern's standard deviation is that in field of all the ESR lines together, resolved splittings included, from the couplings of all the cell's In, Ga and H, taken as those isotopes, over all directions, at a g of 2 and in a much greater field. It isn't one line's width, and where one nucleus gives most of it, ESR may see separate lines. In, Ga and Zn count as bonded to O within 2.65, 2.35 and 2.5 Å, and to H within 2.45, 2.2 and 2.25, and H to O within 1.3. Such a form is almost never the stable one, and many sites have none. Of about 2,100, 99% lay over the mean of the two neighbouring charges in HSE06, and a neutral H atom by 1.7 to 3.2 eV. In eight small radicals in r²SCAN, each element's largest principal values were on average within 3% of those of PySCF with all electrons. In another, whose spin lies in a p orbital of O, r²SCAN's isotropic part there was 50% too large, and HSE06's 4%. At a Zn with spin in its d shell, the core's term that is left out can exceed the isotropic coupling. In six defects' cells in r²SCAN, four k-points moved the largest isotropic coupling by at most 3%, though in three the gap closed, so a larger cell, which wasn't tried, might not hold the electron so. LAK's and HSE06's values are at r²SCAN's structure, and would differ at their own. No second code has repeated a film. Against the largest principal values at ten nuclei, of interstitial Zn in ZnSe, H in CaF₂, muonium in MgO and the radicals ZnH, GaO and InO, HSE06's median miss was 5%, with eight within 30%, which passes our bars of 15% and three quarters. r²SCAN's was 5%, and LAK's 6%. But the only Ga and In among them, in GaO and InO, were 46 and 68% too small in HSE06, 30 and 44% in r²SCAN, and 10 and 12% in LAK. We found no measured coupling of a vacancy, or in a film."], "members": [{"member": "cell 4, site 82, Zn 59 (3 O and 1 H)", "note": "Its form relaxes to another structure in HSE06, and ionises.", "HSE06": -10.0}, {"member": "cell 7, site 147, Zn 63 (4 O and 1 H)", "note": "Its form relaxes to another structure in HSE06, and ionises.", "r²SCAN": -63.0, "LAK": -63.0, "HSE06": -65.0}]}]}